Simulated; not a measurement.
{"material": "amorphous Hf₀.₈Zr₀.₂O₁.₂₂N₀.₅₂ on Ge", "family": "amorphous insulators on silicon, germanium and other cubic channels", "design": {"channel": "Ge", "host": "Hf", "guest": "Zr", "share": 0.2, "nitrogen": 0.3}, "what": "one cell of amorphous Hf₀.₈Zr₀.₂O₁.₂₂N₀.₅₂", "formula": "Hf28Zr7N18O43", "method": "Quenched from the melt with the learned potential PET-MAD, which also gave the vibrations, and relaxed with its cell in r²SCAN (our DFT code). The gap with vibrations is from one snapshot, so its difference from the gap at rest is noisy. A gap is at Γ. It passes over one filled level for every 20 anions, and up to as many empty ones that are spread over fewer than ten atoms. The optical permittivity is from r²SCAN in VASP.", "check_against_measurements": {"summary": "This method failed its check, against internal photoemission from one group on 12 channels and photoemission from seven groups on silicon. Between channels, a change in the insulator's conduction edge over the channel's valence edge was 0.68 eV off (root mean square), where 0.5 was allowed and predicting no change gives 0.70. A change of insulator was 0.69 eV off for electrons, against 0.64, and 0.87 for holes, against 0.92. Without silica, both were about twice as far off as predicting no change. Against internal photoemission, the conduction edges of insulators other than silica lay 0.5 eV too low on silicon, on average, and 0.5 eV too high on germanium. Barriers for holes were 0.7 eV too high on average, and Al₂O₃'s and HfO₂'s on silicon 0.9 to 2.3 eV too high. Nine of the alloy channels weren't compared, SiGe among them. The channel's gap, which the barrier for electrons subtracts, is unchecked, as are the density, the permittivity and the bonds.", "properties": {}}, "caveats": ["By our own rule, a cell is partly crystallised if its cations' strongest Bragg peak is over half a perfect crystal's. Glassy ones have 0.15 to 0.4 of it, and some lie between.", "The hybrid's gaps of these glasses can miss those of real films by about 2 eV either way. Silica's is 9.9 eV against a measured 8.9 (Afanas'ev and Stesmans, 2000)."], "quench_ps": 14.1, "partly_crystallised": false, "density_g_cm3": 8.629, "optical_permittivity_zz": 5.146, "gap_ev": {"r2scan": 3.337, "hse06": 4.161, "dielectric_dependent_pbe0": 4.466, "dielectric_dependent_pbe0_with_vibrations": 4.376}, "cations": {"Hf": {"anions_around": 6.071, "median_bond_angstrom": 2.129}, "Zr": {"anions_around": 6.143, "median_bond_angstrom": 2.168}}, "largest_force_left_ev_angstrom": 0.237, "structure_from_learned_potential": {"lattice_angstrom": [[10.802, 0.0, 0.0], [0.0, 10.802, 0.0], [0.0, 0.0, 10.802]], "sites_fractional": [["O", 0.4148, 0.5109, 0.1447], ["Hf", 0.8108, 0.2803, 0.2476], ["O", 0.7571, 0.311, 0.0592], ["O", 0.7874, 0.8042, 0.8992], ["Hf", 0.1366, 0.254, 0.7563], ["Hf", 0.1569, 0.0192, 0.4813], ["N", 0.1813, 0.3933, 0.8955], ["N", 0.1423, 0.5024, 0.4043], ["O", 0.6338, 0.2849, 0.3483], ["O", 0.6095, 0.2636, 0.8382], ["Hf", 0.4194, 0.6316, 0.7705], ["O", 0.3383, 0.963, 0.0765], ["Zr", 0.4356, 0.3127, 0.7503], ["O", 0.5477, 0.7256, 0.8815], ["Zr", 0.8939, 0.1615, 0.5226], ["Hf", 0.2801, 0.5505, 0.278], ["Hf", 0.2445, 0.339, 0.4572], ["N", 0.3043, 0.1603, 0.8145], ["Hf", 0.1418, 0.7884, 0.7735], ["N", 0.558, 0.956, 0.7725], ["Zr", 0.1897, 0.0316, 0.9476], ["Hf", 0.718, 0.6512, 0.2866], ["O", 0.828, 0.2079, 0.7054], ["O", 0.1222, 0.8632, 0.5934], ["O", 0.9437, 0.4189, 0.1839], ["O", 0.1322, 0.2023, 0.4431], ["N", 0.1624, 0.6434, 0.1574], ["N", 0.933, 0.4283, 0.9245], ["Zr", 0.069, 0.3024, 0.0554], ["N", 0.0393, 0.917, 0.8672], ["Hf", 0.9335, 0.8071, 0.0066], ["N", 0.2103, 0.9733, 0.3024], ["N", 0.0004, 0.733, 0.3988], ["O", 0.0185, 0.6807, 0.8957], ["N", 0.9838, 0.4006, 0.682], ["O", 0.239, 0.6333, 0.8493], ["O", 0.8114, 0.9491, 0.6795], ["O", 0.2675, 0.3357, 0.6353], ["Zr", 0.462, 0.8823, 0.9495], ["Hf", 0.6477, 0.1695, 0.0136], ["Hf", 0.5493, 0.1406, 0.4408], ["Hf", 0.6664, 0.9426, 0.2112], ["N", 0.655, 0.4979, 0.1824], ["O", 0.406, 0.4592, 0.396], ["O", 0.6894, 0.534, 0.9271], ["Zr", 0.0215, 0.0164, 0.2224], ["O", 0.4351, 0.4991, 0.9105], ["Hf", 0.8762, 0.8535, 0.4811], ["Hf", 0.8156, 0.495, 0.0516], ["N", 0.0477, 0.1687, 0.9046], ["O", 0.3046, 0.683, 0.6243], ["O", 0.3772, 0.237, 0.3515], ["O", 0.751, 0.488, 0.6594], ["O", 0.1859, 0.1447, 0.1074], ["O", 0.4886, 0.2364, 0.1183], ["Hf", 0.6643, 0.1042, 0.7067], ["Hf", 0.0073, 0.5829, 0.2731], ["O", 0.0589, 0.6361, 0.6526], ["N", 0.3, 0.8928, 0.8297], ["O", 0.5434, 0.7155, 0.6455], ["Hf", 0.1611, 0.6972, 0.4951], ["O", 0.7452, 0.8347, 0.3552], ["O", 0.9626, 0.1866, 0.1819], ["O", 0.8823, 0.3006, 0.4146], ["O", 0.3334, 0.0192, 0.5355], ["O", 0.7685, 0.0858, 0.8964], ["Hf", 0.8091, 0.3762, 0.7863], ["Zr", 0.3542, 0.0941, 0.2218], ["O", 0.8703, 0.9228, 0.147], ["O", 0.0448, 0.1108, 0.6537], ["O", 0.4571, 0.4865, 0.6592], ["N", 0.9646, 0.0105, 0.4128], ["O", 0.725, 0.1199, 0.1878], ["Hf", 0.691, 0.8033, 0.7429], ["N", 0.7122, 0.0938, 0.5135], ["Hf", 0.3865, 0.0231, 0.7068], ["N", 0.5102, 0.0132, 0.3009], ["Hf", 0.2703, 0.5223, 0.0075], ["O", 0.5844, 0.9896, 0.0429], ["O", 0.6266, 0.7548, 0.1481], ["O", 0.5988, 0.6292, 0.4125], ["O", 0.2057, 0.4005, 0.1449], ["Hf", 0.5532, 0.6069, 0.042], ["Hf", 0.8953, 0.5491, 0.5673], ["Hf", 0.4504, 0.6216, 0.5043], ["Hf", 0.0605, 0.5174, 0.8133], ["N", 0.3178, 0.7103, 0.367], ["Hf", 0.9279, 0.0535, 0.8065], ["O", 0.8792, 0.6572, 0.1388], ["O", 0.1045, 0.8899, 0.0937], ["O", 0.8175, 0.7208, 0.6111], ["O", 0.386, 0.7296, 0.0568], ["Hf", 0.2558, 0.8142, 0.1855], ["O", 0.8465, 0.5462, 0.3835], ["Hf", 0.5123, 0.373, 0.243], ["N", 0.4993, 0.1838, 0.6308]]}, "structure_after_r2scan": {"lattice_angstrom": [[10.901, -0.358, 0.212], [-0.358, 10.788, -0.226], [0.212, -0.226, 10.782]], "sites_fractional": [["O", 0.4249, 0.5077, 0.1622], ["Hf", 0.8132, 0.2686, 0.2574], ["O", 0.7641, 0.2989, 0.0791], ["O", 0.7919, 0.8026, 0.885], ["Hf", 0.1553, 0.2607, 0.7791], ["Hf", 0.165, 0.0294, 0.4904], ["N", 0.1297, 0.4094, 0.9035], ["N", 0.1254, 0.5119, 0.3995], ["O", 0.6422, 0.2855, 0.3561], ["O", 0.6133, 0.2569, 0.8601], ["Hf", 0.421, 0.5826, 0.7432], ["O", 0.3377, 0.9619, 0.0766], ["Zr", 0.4501, 0.2954, 0.7783], ["O", 0.5352, 0.7079, 0.8649], ["Zr", 0.9548, 0.2291, 0.547], ["Hf", 0.2671, 0.5265, 0.265], ["Hf", 0.2153, 0.3986, 0.5244], ["N", 0.3082, 0.1535, 0.8253], ["Hf", 0.1453, 0.782, 0.7779], ["N", 0.5554, 0.949, 0.7702], ["Zr", 0.1934, 0.0254, 0.9559], ["Hf", 0.7136, 0.65, 0.2686], ["O", 0.8044, 0.2512, 0.6724], ["O", 0.1732, 0.8662, 0.6032], ["O", 0.9463, 0.4175, 0.1699], ["O", 0.1667, 0.2208, 0.4763], ["N", 0.1606, 0.6352, 0.1568], ["N", 0.8793, 0.4065, 0.8798], ["Zr", 0.0732, 0.2858, 0.0733], ["N", 0.0403, 0.91, 0.8709], ["Hf", 0.9294, 0.7998, 0.0053], ["N", 0.2063, 0.9746, 0.3107], ["N", 0.0096, 0.7363, 0.4032], ["O", 0.0287, 0.664, 0.9015], ["N", 0.0664, 0.3699, 0.6481], ["O", 0.2569, 0.6396, 0.827], ["O", 0.8135, 0.9671, 0.6815], ["O", 0.3128, 0.3775, 0.6885], ["Zr", 0.4501, 0.867, 0.9451], ["Hf", 0.649, 0.1605, 0.0227], ["Hf", 0.5352, 0.1356, 0.4469], ["Hf", 0.6509, 0.9337, 0.2074], ["N", 0.6558, 0.4959, 0.1601], ["O", 0.3781, 0.4624, 0.4017], ["O", 0.681, 0.5285, 0.92], ["Zr", 0.0272, 0.0114, 0.2329], ["O", 0.4093, 0.4892, 0.9162], ["Hf", 0.814, 0.9323, 0.4871], ["Hf", 0.8125, 0.4772, 0.0424], ["N", 0.059, 0.1606, 0.9191], ["O", 0.3026, 0.5963, 0.5875], ["O", 0.4046, 0.2344, 0.3539], ["O", 0.8451, 0.5167, 0.6691], ["O", 0.1834, 0.137, 0.1244], ["O", 0.4987, 0.2356, 0.1252], ["Hf", 0.6773, 0.1036, 0.705], ["Hf", 0.0023, 0.587, 0.2695], ["O", 0.0516, 0.652, 0.6457], ["N", 0.2979, 0.8959, 0.8359], ["O", 0.5209, 0.7058, 0.6286], ["Hf", 0.1648, 0.7057, 0.487], ["O", 0.723, 0.8331, 0.3465], ["O", 0.9632, 0.1772, 0.1956], ["O", 0.9019, 0.3158, 0.4117], ["O", 0.3499, 0.0344, 0.5281], ["O", 0.7728, 0.0956, 0.8868], ["Hf", 0.7317, 0.4072, 0.7717], ["Zr", 0.3608, 0.1008, 0.2259], ["O", 0.8725, 0.9162, 0.1458], ["O", 0.0516, 0.1111, 0.6735], ["O", 0.5531, 0.4546, 0.7109], ["N", 0.9724, 0.033, 0.429], ["O", 0.7237, 0.1071, 0.1908], ["Hf", 0.6707, 0.8039, 0.7481], ["N", 0.6931, 0.0617, 0.5046], ["Hf", 0.3886, 0.0164, 0.7052], ["N", 0.4994, 0.005, 0.2976], ["Hf", 0.2397, 0.5415, 0.9885], ["O", 0.5821, 0.9759, 0.0362], ["O", 0.6192, 0.7457, 0.1377], ["O", 0.5858, 0.5751, 0.3814], ["O", 0.2151, 0.3962, 0.1307], ["Hf", 0.5434, 0.5922, 0.0367], ["Hf", 0.8889, 0.6341, 0.535], ["Hf", 0.4442, 0.6455, 0.4639], ["Hf", 0.0092, 0.5028, 0.7855], ["N", 0.3177, 0.7165, 0.353], ["Hf", 0.9372, 0.0454, 0.8172], ["O", 0.8764, 0.6502, 0.1324], ["O", 0.1026, 0.8771, 0.0988], ["O", 0.7727, 0.7573, 0.5844], ["O", 0.3774, 0.7235, 0.0554], ["Hf", 0.2548, 0.8115, 0.1893], ["O", 0.8327, 0.5591, 0.3732], ["Hf", 0.5188, 0.3831, 0.266], ["N", 0.512, 0.1739, 0.6472]]}, "run_times": ["r²SCAN and HSE06 on the channel's crystal in our DFT code (8 atoms): 44 s on 16 vCPUs (Intel Xeon).", "melt, quench and vibrations of the glass with PET-MAD, 6 runs (96 atoms): 1,686 to 1,730 s each on 4 vCPUs (AMD EPYC).", "r²SCAN relaxation of the glass in our DFT code, 6 runs (96 atoms): 181 to 949 s each on 16 vCPUs (AMD EPYC, Intel Xeon).", "levels of the glass in our DFT code, once with HSE06 and twice with dielectric-dependent PBE0, 6 runs (96 atoms): 407 to 654 s each on 16 vCPUs (AMD EPYC, Intel Xeon).", "melt and quench of the insulator on the channel with PET-MAD, 10 runs (228 atoms): 990 to 1,280 s each on 16 vCPUs (AMD EPYC).", "r²SCAN relaxation of the stack in our DFT code, 10 runs (228 atoms): 233 to 1,246 s each on 16 vCPUs (AMD EPYC, Intel Xeon)."]}